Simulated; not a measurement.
{"material": "R-3m As(0001) on Im-3m Cr(111)", "family": "joints between two conductors", "design": {"substrate": "Cr", "film": "As", "fit": 1}, "method": "One abrupt interface between two stoichiometric slabs in vacuum, at 0 K, with the film strained to the substrate. Indices are on the axes of each space group's standard setting. Each crystal was relaxed beforehand in r²SCAN+rVV10 in VASP. The learned potential PET-MAD ranked its faces and endings, and with D3 chose the arrangement, and but for magnetic metals and some other magnets set the film's thinning and inner displacements and each slab's far face, which DFT holds as they are. r²SCAN+rVV10 in our DFT code (PAW, 480 eV, dipole correction) relaxed up to 6 Å on each side of the interface, and the same atoms of each slab alone, for up to three pairs of endings. The values are those of the pair with the highest work of separation less the cost of its two cuts, which is the potential's less what the bare slabs gain in DFT.", "check_against_measurements": {"summary": "The works were compared with published values for 30 pairs. The 6 pairs of solid elements, whose values rest on estimated surface energies, were 0.27 J/m² off (root mean square), but the 24 of a metal on a carbide, nitride or boride, mostly measured as liquid drops and then raised by 28% (the median by which the solid metals' calculated surface energies exceed their liquids' measured surface tensions), were 1.3 J/m² too high on average, and their differences hardly beat predicting none (1.15 against 1.26 J/m²). The work functions of 41 faces, nearly all of elements, were 0.31 eV off, and 0.11 eV too low on average. Works between other compounds, and the distance, are unchecked. About a fifth of the library was added after this comparison: most of its magnets, ordered alloys and semimetals, every crystal of over 24 atoms, and those with Pr, Nd or a noble gas.", "properties": {"work of separation": {"bar": "missed, with an error in a change of 1.18 J/m², against a bar of 0.45 and 1.44 for predicting no change", "least_change_taken_as_resolved": "1.45 J/m²"}, "contact potential": {"bar": "missed, with an error in a change of 0.41 eV, against a bar of 0.30 and 0.82 for predicting no change", "least_change_taken_as_resolved": "0.45 eV"}}}, "warnings": ["r²SCAN makes chromium's moments several times too large, and its real order is a spin-density wave, so these values needn't be real chromium's.", "Chromium's calculated lattice constant is 2.3% over the measured one, so the strains aren't real chromium's.", "Nothing tests how far the two crystals would react in time, or whether this interface could be grown. Other faces, endings or oxygen contents can give very different values."], "caution": "Some of these results are doubtful; see the notes after them.", "substrate": {"formula": "Cr", "space_group": "Im-3m", "lattice_lengths_A": [2.951, 2.951, 2.951], "face": "(111)", "cells_in_the_ending": 1, "outer_planes_before_relaxing": "Cr, Cr at 0.9 Å, Cr at 1.7 Å, Cr at 2.6 Å", "space_group_note": "The group is that without the spins. The cell was relaxed in a magnetic order of lower symmetry.", "bare_work_function_eV": 3.76}, "film": {"formula": "As", "space_group": "R-3m", "lattice_lengths_A": [3.765, 3.765, 10.711], "face": "(0001)", "cells_in_the_ending": 1, "outer_planes_before_relaxing": "As, As at 1.3 Å", "note": "The lattice lengths are the unstrained crystal's, and the bare levels the strained film's.", "bare_work_function_eV": 4.26}, "fit": "4 cells of As(0001) on 3 of Cr(111), with [11-20] along [1-21], in 45.2 Å² and 74 atoms; the film is strained by −4.0% and −4.0% in the plane and +8.5% along its normal", "values": {"work_of_separation_J_per_m2": 2.81, "shortest_distance_across_A": 2.44, "contact_potential_eV": 0.49}, "standard_errors": {}, "definitions": {"work_of_separation_J_per_m2": "The energy to part the interface into two relaxed slabs, with the film still strained.", "shortest_distance_across_A": "The shortest distance between an atom of the substrate and one of the film.", "contact_potential_eV": "The film's work function less the substrate's, on the bare faces that join."}, "search": ["the learned potential PET-MAD, with D3's dispersion, relaxed 32 placings, and has a work of separation of 4.01 J/m² for this one", "Cr ends, before relaxing and in one cell of its face, in Cr, Cr at 0.9 Å, Cr at 1.7 Å, Cr at 2.6 Å", "As ends, before relaxing and in one cell of its face, in As, As at 1.3 Å", "the potential has no spin, and was given V in place of Cr", "in the search, magnetic Cr kept its bulk's structure throughout"], "other_endings": [], "bonding": "shortest distance across 2.44 Å (As–Cr, the film's atom first); contacts within 1.17 times their covalent radii and 0.7 Å of both atoms' shortest: As–Cr 50.8 per nm² at 2.44–2.87 Å", "magnetism": ["bulk Cr is antiferromagnetic, with 2.7 µB on Cr, which came lowest from 3 collinear starts in VASP's r²SCAN before it was relaxed, by 293 meV for each magnetic atom; longer and non-collinear orders weren't tried, and the real crystal's may differ", "in our DFT code's spheres, which differ from VASP's, its magnetic atoms nearest the interface have 2.6 to 2.8 µB on Cr, against 3.2 µB on Cr at the bare face; inside the slab they have 2.4 to 2.5 µB on Cr", "Cr's cells are counted as magnetic ones, and its slab's moments needn't cancel", "with spins started as in the bulk, the joined cell has −2.3 µB, and its parts −1.8"], "moments_of_the_structures_atoms_bohr_magnetons": [-3.31, 3.01, -2.58, 2.6, -2.48, 2.49, -2.46, 2.48, -2.39, 2.49, -2.52, 2.35, -2.82, 2.64, -3.31, 3.01, -2.58, 2.59, -2.48, 2.5, -2.41, 2.48, -2.4, 2.28, -2.56, 2.46, -2.51, 2.69, -3.31, 3.01, -2.58, 2.6, -2.48, 2.49, -2.46, 2.48, -2.41, 2.48, -2.56, 2.33, -2.82, 2.76, 0.0, -0.0, 0.0, -0.0, 0.0, -0.0, 0.01, -0.1, -0.0, -0.0, -0.0, 0.0, -0.01, 0.0, -0.06, -0.08, -0.0, -0.0, -0.0, -0.0, 0.01, 0.0, 0.03, -0.12, -0.0, -0.0, -0.0, -0.0, -0.01, 0.0, -0.04, -0.07], "structure": {"cell_A": [[0.0, 7.228, 0.0], [-6.26, -3.614, 0.0], [0.0, 0.0, 40.32]], "symbols": "Cr Cr Cr Cr Cr Cr Cr Cr Cr Cr Cr Cr Cr Cr Cr Cr Cr Cr Cr Cr Cr Cr Cr Cr Cr Cr Cr Cr Cr Cr Cr Cr Cr Cr Cr Cr Cr Cr Cr Cr Cr Cr As As As As As As As As As As As As As As As As As As As As As As As As As As As As As As As As", "substrate_atoms": 42, "positions_from_the_learned_potential_A": [[-2.09, 1.2, 6.86], [-4.17, 0.0, 7.71], [-4.17, 2.41, 8.56], [-2.09, 1.2, 9.41], [-4.17, 0.0, 10.26], [-4.17, 2.41, 11.12], [-2.09, 1.2, 11.97], [-4.17, -0.0, 12.82], [-4.17, 2.41, 13.67], [-2.09, 1.2, 14.52], [-4.17, -0.0, 15.37], [-4.17, 2.41, 16.23], [-2.09, 1.2, 17.08], [-4.17, -0.0, 17.93], [-4.17, 4.82, 6.86], [-0.0, 0.0, 7.71], [-0.0, 2.41, 8.56], [-4.17, -2.41, 9.41], [-0.0, 0.0, 10.26], [-6.26, -1.2, 11.12], [-4.17, -2.41, 11.97], [-0.0, 0.0, 12.82], [-6.26, -1.2, 13.67], [-4.17, 4.82, 14.52], [-0.0, 0.0, 15.37], [-0.0, 2.41, 16.23], [-4.17, 4.82, 17.08], [0.0, 0.0, 17.93], [-6.26, 1.2, 6.86], [-2.09, 3.61, 7.71], [-2.09, 6.02, 8.56], [-0.0, 4.82, 9.41], [-2.09, 3.61, 10.26], [-2.09, 6.02, 11.12], [-0.0, 4.82, 11.97], [-2.09, 3.61, 12.82], [-2.09, 6.02, 13.67], [0.0, 4.82, 14.52], [-2.09, 3.61, 15.37], [-2.09, 6.02, 16.23], [0.0, 4.82, 17.08], [-2.09, 3.61, 17.93], [-6.17, 0.85, 33.46], [-0.96, 6.27, 32.11], [-2.0, 0.85, 29.01], [-6.18, 0.85, 27.67], [-0.96, 6.27, 25.12], [-2.0, 0.85, 23.76], [-6.02, 0.61, 21.54], [-1.92, 6.06, 18.6], [-6.17, -2.76, 33.46], [-0.96, 2.65, 32.11], [-2.0, 4.46, 29.01], [-6.18, -2.77, 27.67], [-0.96, 2.65, 25.12], [-2.03, 4.46, 23.78], [-6.24, -3.27, 20.57], [-0.06, 2.55, 18.54], [-3.04, 2.66, 33.46], [-4.09, 4.46, 32.11], [-5.13, -0.96, 29.01], [-3.05, 2.65, 27.67], [-4.09, 4.46, 25.12], [-5.19, -0.89, 23.74], [-1.28, 2.54, 20.69], [-4.06, 4.85, 19.85], [-3.04, -0.96, 33.46], [-4.09, 0.85, 32.11], [-5.13, 2.65, 29.01], [-3.05, -0.96, 27.67], [-4.09, 0.85, 25.12], [-5.11, 2.67, 23.79], [-3.88, -0.01, 20.56], [-4.2, 2.29, 18.61]], "relaxed_positions_A": [[-2.09, 1.2, 6.86], [-4.17, 0.0, 7.71], [-4.17, 2.41, 8.56], [-2.09, 1.2, 9.41], [-4.17, 0.0, 10.26], [-4.17, 2.41, 11.12], [-2.09, 1.2, 11.97], [-4.18, 0.01, 12.81], [-4.18, 2.41, 13.66], [-2.1, 1.21, 14.54], [-4.18, 0.05, 15.38], [-4.19, 2.46, 16.17], [-2.11, 1.24, 17.13], [-4.17, -0.5, 18.32], [-4.17, 4.82, 6.86], [0.0, 0.0, 7.71], [0.0, 2.41, 8.56], [-4.17, -2.41, 9.41], [0.0, 0.0, 10.26], [-6.26, -1.2, 11.12], [-4.17, -2.41, 11.97], [-0.01, -0.0, 12.81], [-6.26, -1.2, 13.67], [-4.18, 4.82, 14.42], [-0.05, -0.02, 15.38], [0.03, 2.39, 16.17], [-4.19, 4.81, 16.75], [0.46, 0.34, 18.45], [-6.26, 1.2, 6.86], [-2.09, 3.61, 7.71], [-2.09, 6.02, 8.56], [0.0, 4.82, 9.41], [-2.09, 3.61, 10.26], [-2.09, 6.02, 11.12], [0.0, 4.82, 11.97], [-2.08, 3.61, 12.81], [-2.1, 6.02, 13.66], [-0.01, 4.82, 14.54], [-2.06, 3.6, 15.37], [-2.15, 6.01, 16.18], [-0.02, 4.85, 17.15], [-2.63, 3.97, 18.32], [-6.03, 0.77, 33.62], [-0.81, 6.19, 32.27], [-1.86, 0.77, 29.17], [-6.03, 0.77, 27.83], [-0.82, 6.19, 25.28], [-1.87, 0.78, 23.94], [-5.96, 0.58, 21.71], [-1.64, 6.32, 18.56], [-6.03, -2.84, 33.62], [-0.81, 2.58, 32.27], [-1.86, 4.39, 29.17], [-6.03, -2.84, 27.83], [-0.82, 2.58, 25.28], [-1.88, 4.38, 23.95], [-6.07, -3.26, 21.01], [-0.45, 2.72, 18.6], [-2.9, 2.58, 33.62], [-3.94, 4.39, 32.27], [-4.99, -1.03, 29.17], [-2.9, 2.58, 27.83], [-3.95, 4.39, 25.28], [-5.02, -0.98, 23.88], [-1.17, 2.43, 21.02], [-3.89, 4.81, 20.4], [-2.9, -1.03, 33.62], [-3.94, 0.77, 32.27], [-4.99, 2.58, 29.17], [-2.9, -1.04, 27.83], [-3.95, 0.77, 25.28], [-4.97, 2.59, 23.95], [-3.76, -0.04, 20.84], [-4.19, 1.96, 18.59]], "largest_force_eV_per_A": 0.078}, "notes_on_the_results": {"warnings": ["As has few states at its Fermi level, which its faces, strain or doping can therefore move, and it's calculated without spin–orbit coupling.", "The joined cell has rearranged, moving an atom of As in As by 1.9 Å, and another search could end elsewhere.", "The crystals have begun to react or mix, and the values include that. These atoms have lost at least half of their shortest bonds to their own crystal, and are bonded to the other: 3 As of As (from As to Cr)."]}, "run_times": ["structure search with the learned potential PET-MAD and D3 (74 atoms): 153 s on 16 vCPUs (AMD EPYC).", "r²SCAN+rVV10 relaxation of a slab in our DFT code, 3 runs (32 to 74 atoms): 37 to 2,588 s each on 16 vCPUs (AMD EPYC, Intel Xeon).", "r²SCAN+rVV10 single point of a slab in our DFT code, 2 runs (42 to 74 atoms): 202 to 497 s each on 60 vCPUs (AMD EPYC).", "r²SCAN+rVV10 single point of a slab in our DFT code (32 atoms): 85 s on 16 vCPUs (Intel Xeon)."]}